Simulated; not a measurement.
{"material": "amorphous SiO₂/largely crystalline HfO₂ with an oxide layer of 75% Tb and 25% P", "family": "dipole layers between amorphous silica and largely crystalline hafnia", "design": {"dopant": "Tb", "codopant": "P", "share": 25}, "added_cations_1e14_per_cm2": {"P": 1.81, "Tb": 5.44}, "method": "Learned potentials made this structure. NEP89 quenched the two films, and PET-MAD relaxed them, and then, with every mass set to 25 u, melted the middle of the stack at 5000 K, held it at 3200 K for 4.5 ps, cooled it to 1400 K in 9 ps and then to 100 K, and relaxed it. r²SCAN in our DFT code at 500 eV (PAW, Γ point, dipole correction) then relaxed it for up to 12 steps, towards 0.12 eV/Å. Atoms tagged 0 stayed where the potentials put them, and those tagged 2 moved as one body. The undoped stacks' and crystalline oxides' values were calculated beforehand in our DFT code, with the same PAW files. A threshold shift is the vacuum step of a blank, which is the same stack with a layer of HfO₂, less this stack's. The learned potential is poor for open 4f shells, so it melted Y in place of Tb, and only the DFT relaxation tells the two apart. There Tb is trivalent, with its 4f electrons held in the core, so their levels are left out of the gap. In trials with P alone, no chain of bonds joined the silica to the hafnia in 3 of 16 cells. The shift of such a cell is that of two separate faces with the oxide between them, and not of a bonded gate stack.", "check_against_measurements": "This method missed its check: for six elements, differences between mean shifts were 0.32 V off, where 0.25 was allowed and predicting no change gives 0.44. That supports a large change's direction, and not its size. The other quantities are unchecked. No measured shift was compared for P. No measured shift was compared for Tb.", "limits": "There is no silicon channel, gate metal or fixed charge, and the layer was put at the interface by hand. The potentials have no explicit long-range electrostatics. PET-MAD's energies favour large dipoles more than r²SCAN's do, so it probably exaggerates differences between layers. The slab's free faces can set its gap. The melt's height is fixed by an assumed volume for each oxide, which the added thickness mostly repeats.", "note": "This is one small glass. Its step scatters from glass to glass by 0.6 to 1.2 V, depending on the layer, so only the mean of many is a prediction. A state's shares are as our DFT code divides it among the atoms, and another division would give other shares.", "caution": "Some of these results are doubtful; see the notes after them.", "zero_of_the_shifts": "The blank only adds HfO₂ to HfO₂, which should shift nothing, yet its vacuum step lies 0.26 ± 0.05 V from that of the stack with no layer, for an unknown cause. So the zero of these shifts is unsure by about that much, and those from the blank were mostly more negative than the measured ones.", "threshold_shift_of_all_cells_V": {"mean": -0.314, "standard_error": 0.079, "cells": 126, "mean_from_the_stack_with_no_layer": -0.048}, "r2SCAN": {"vacuum_step_hafnia_less_silica_eV": -0.379, "slab_gap_eV": 4.16, "highest_filled_state_shares": {"O": 0.95, "Si": 0.0, "Hf": 0.04, "P": 0.0, "Tb": 0.0}, "lowest_empty_state_shares": {"O": 0.54, "Si": 0.09, "Hf": 0.3, "P": 0.02, "Tb": 0.06}, "threshold_shift_V": -0.675, "largest_force_left_eV_per_angstrom": 1.256, "dopants": {"P": {"effective_coordination_number": 3.94, "oxygen_bond_angstrom": 1.539, "share_of_its_oxygens_on_Si": 0.25, "share_of_its_oxygens_on_Hf": 0.5}, "Tb": {"effective_coordination_number": 5.33, "oxygen_bond_angstrom": 2.278, "share_of_its_oxygens_on_Si": 0.47, "share_of_its_oxygens_on_Hf": 0.5}}, "Si_O_Si_bridges": 42, "oxygens_on_one_Si": 12, "O_O_bonds": 0}, "structure_from_the_learned_potentials": {"cell_angstrom": [10.5, 10.5, 30.0], "elements": "O Si O O O Si Si Si Si O O Si O O Si O O Si O O O Si O O O O O Si Si Si O O O O O Si O Si O Si O O O Si Si O O O Si Si O O Si O Si O O O O O O Si O O Si O O O O O O Si Hf O O Hf O Hf O Hf O O Hf O Hf O O O O O Hf Hf Hf O O Hf O O O Hf O Hf O Hf O O O O Hf Hf Hf Hf O Hf O O O Hf O O O O O Hf O Hf O O O O Hf O O O O Hf O O O O O Hf O O P O Tb Tb O Tb O Tb O P O O O O O Tb O O Tb O O O", "tags": "0001011010000111101011011110001101000101110000011001111010000110010101112222112111222211111122212211222211112211122221122121221111122111212222111111111111111111111111", "positions_angstrom": [[9.705, 2.914, 5.507], [5.353, 4.503, 6.918], [2.316, 9.972, 6.032], [6.036, 3.583, 10.901], [0.91, 6.389, 7.847], [4.438, 6.483, 13.82], [5.253, 0.32, 13.459], [0.956, 6.766, 6.248], [0.341, 6.815, 11.329], [6.154, 0.969, 8.113], [7.594, 1.298, 5.945], [10.492, 2.656, 8.657], [0.578, 3.699, 7.562], [7.5, 8.358, 10.698], [4.69, 2.666, 11.307], [1.498, 7.294, 10.221], [2.144, 10.094, 10.495], [9.18, 1.547, 6.283], [5.541, 9.885, 9.976], [6.654, 5.392, 6.538], [3.487, 3.683, 11.669], [10.185, 0.038, 14.736], [1.204, 1.643, 9.035], [9.854, 0.063, 13.14], [2.54, 6.643, 17.054], [6.229, 0.213, 14.671], [0.985, 3.112, 11.727], [7.882, 5.614, 7.544], [3.874, 9.891, 6.568], [2.011, 6.292, 9.033], [9.445, 6.666, 10.45], [6.696, 6.044, 10.386], [5.508, 2.968, 6.401], [0.375, 7.913, 12.471], [10.183, 0.298, 5.934], [0.75, 9.684, 6.497], [4.953, 0.424, 5.865], [7.944, 7.037, 9.903], [9.308, 1.839, 7.882], [2.018, 4.292, 11.28], [10.089, 0.142, 10.453], [1.2, 5.536, 11.979], [0.666, 5.363, 5.425], [6.073, 1.426, 6.547], [3.725, 6.947, 6.73], [9.153, 5.271, 6.699], [5.13, 4.514, 8.539], [2.17, 4.814, 9.726], [9.885, 3.448, 11.502], [10.303, 4.247, 6.24], [4.221, 5.457, 6.273], [9.842, 3.474, 9.878], [0.987, 0.083, 9.52], [7.667, 0.207, 11.523], [6.327, 4.642, 9.655], [3.804, 10.355, 8.132], [9.03, 2.169, 12.006], [2.442, 7.147, 5.794], [4.506, 8.368, 6.493], [0.769, 9.697, 8.13], [0.193, 8.203, 6.031], [6.581, 9.589, 11.142], [1.348, 9.95, 14.578], [7.91, 7.113, 8.194], [4.909, 0.551, 9.082], [9.195, 9.588, 15.508], [7.689, 4.542, 8.765], [4.362, 1.75, 10.026], [3.37, 6.848, 8.327], [5.596, 9.572, 12.45], [3.756, 7.499, 12.751], [9.221, 0.575, 11.745], [0.911, 6.542, 24.136], [0.902, 2.54, 22.568], [0.91, 5.065, 22.753], [4.409, 1.288, 24.149], [8.141, 0.889, 18.78], [2.65, 10.252, 19.27], [2.66, 5.392, 24.569], [0.93, 2.342, 20.476], [6.072, 6.417, 20.666], [6.038, 8.852, 17.084], [6.158, 3.952, 23.042], [6.16, 0.14, 24.575], [0.907, 1.285, 24.148], [7.906, 10.319, 22.754], [4.205, 0.968, 18.79], [6.196, 3.712, 20.915], [2.691, 8.971, 20.931], [0.943, 8.951, 18.985], [6.254, 4.96, 19.197], [4.415, 2.357, 20.359], [7.909, 6.541, 24.139], [4.405, 7.789, 22.561], [0.909, 10.32, 22.747], [9.575, 4.702, 18.979], [2.657, 2.582, 24.523], [7.904, 2.542, 22.563], [0.991, 0.879, 18.502], [9.664, 10.111, 19.256], [6.161, 7.831, 24.516], [7.908, 1.29, 24.147], [4.41, 10.316, 22.76], [2.659, 3.95, 23.047], [9.704, 3.682, 20.858], [4.073, 8.826, 18.797], [2.569, 3.654, 20.797], [7.833, 3.558, 18.904], [6.158, 9.203, 23.044], [9.658, 9.206, 23.033], [4.35, 7.676, 17.004], [1.096, 2.201, 16.903], [2.57, 1.13, 20.715], [4.409, 6.536, 24.144], [2.652, 7.834, 24.514], [9.651, 2.586, 24.525], [7.904, 7.791, 22.554], [1.076, 7.591, 20.448], [0.528, 6.035, 19.345], [9.66, 5.396, 24.567], [4.408, 5.065, 22.753], [0.668, 3.349, 18.671], [9.659, 7.837, 24.504], [4.43, 7.566, 20.401], [4.405, 2.538, 22.564], [2.657, 9.202, 23.039], [6.147, 1.235, 20.52], [4.557, 3.778, 18.921], [8.242, 6.038, 19.575], [6.098, 8.962, 20.804], [7.75, 7.701, 20.486], [9.66, 0.142, 24.564], [6.159, 5.39, 24.567], [9.674, 8.697, 20.898], [4.73, 6.369, 18.551], [7.894, 2.214, 20.396], [2.654, 0.14, 24.568], [3.216, 5.585, 14.398], [7.908, 5.069, 22.751], [0.911, 7.791, 22.55], [6.156, 2.582, 24.518], [9.657, 3.954, 23.048], [2.78, 6.456, 20.456], [8.103, 8.857, 18.916], [2.729, 10.368, 15.222], [5.67, 5.586, 13.258], [2.671, 5.029, 18.736], [7.159, 8.703, 15.337], [9.13, 4.643, 12.242], [2.292, 8.894, 12.242], [3.61, 10.499, 13.892], [1.505, 5.711, 15.491], [1.884, 3.939, 16.539], [8.043, 5.364, 16.175], [9.434, 5.082, 16.896], [6.914, 5.441, 17.212], [5.171, 1.779, 12.616], [8.172, 6.684, 15.404], [10.402, 1.466, 15.501], [7.213, 4.232, 13.137], [2.633, 1.199, 15.937], [5.088, 7.36, 15.106], [6.184, 10.24, 18.83], [9.782, 1.036, 20.685], [7.808, 4.203, 15.187], [3.203, 9.288, 16.137]]}, "structure_after_r2SCAN": {"cell_angstrom": [10.5, 10.5, 30.0], "elements": "O Si O O O Si Si Si Si O O Si O O Si O O Si O O O Si O O O O O Si Si Si O O O O O Si O Si O Si O O O Si Si O O O Si Si O O Si O Si O O O O O O Si O O Si O O O O O O Si Hf O O Hf O Hf O Hf O O Hf O Hf O O O O O Hf Hf Hf O O Hf O O O Hf O Hf O Hf O O O O Hf Hf Hf Hf O Hf O O O Hf O O O O O Hf O Hf O O O O Hf O O O O Hf O O O O O Hf O O P O Tb Tb O Tb O Tb O P O O O O O Tb O O Tb O O O", "tags": "0001011010000111101011011110001101000101110000011001111010000110010101112222112111222211111122212211222211112211122221122121221111122111212222111111111111111111111111", "positions_angstrom": [[9.705, 2.914, 5.507], [5.353, 4.503, 6.918], [2.316, 9.972, 6.032], [6.101, 3.621, 10.879], [0.91, 6.389, 7.847], [4.438, 7.037, 13.107], [5.313, 0.428, 13.445], [0.956, 6.766, 6.248], [0.269, 6.587, 11.374], [6.154, 0.969, 8.113], [7.594, 1.298, 5.945], [10.492, 2.656, 8.657], [0.578, 3.699, 7.562], [7.527, 8.429, 10.652], [4.77, 2.677, 11.255], [1.434, 7.211, 10.273], [2.152, 10.08, 10.439], [9.18, 1.547, 6.283], [5.357, 9.9, 10.106], [6.654, 5.392, 6.538], [3.577, 3.69, 11.614], [10.057, -0.02, 14.314], [1.204, 1.643, 9.035], [9.276, -0.282, 12.873], [2.406, 6.879, 16.291], [5.963, 0.404, 14.871], [1.105, 2.995, 11.584], [7.882, 5.614, 7.544], [3.874, 9.891, 6.568], [2.011, 6.292, 9.033], [9.432, 6.676, 10.404], [6.778, 6.038, 10.427], [5.508, 2.968, 6.401], [0.316, 7.573, 12.626], [10.183, 0.298, 5.934], [0.75, 9.684, 6.497], [4.953, 0.424, 5.865], [7.96, 7.096, 9.88], [9.308, 1.839, 7.882], [2.11, 4.2, 11.177], [10.11, 0.104, 10.36], [1.304, 5.398, 11.92], [0.666, 5.363, 5.425], [6.073, 1.426, 6.547], [3.725, 6.947, 6.73], [9.153, 5.271, 6.699], [5.13, 4.514, 8.539], [2.216, 4.79, 9.646], [10.011, 3.397, 11.481], [10.303, 4.247, 6.24], [4.221, 5.457, 6.273], [9.841, 3.465, 9.863], [1.004, 0.088, 9.489], [7.61, 0.515, 10.796], [6.333, 4.663, 9.638], [3.804, 10.355, 8.132], [9.181, 2.141, 12.037], [2.442, 7.147, 5.794], [4.506, 8.368, 6.493], [0.769, 9.697, 8.13], [0.193, 8.203, 6.031], [6.637, 9.71, 11.037], [1.25, 10.095, 13.951], [7.91, 7.113, 8.194], [4.909, 0.551, 9.082], [9.338, 9.497, 15.332], [7.689, 4.542, 8.765], [4.403, 1.83, 9.937], [3.37, 6.848, 8.327], [6.227, 9.779, 12.636], [4.337, 7.972, 11.78], [9.098, 0.61, 11.494], [0.891, 6.874, 23.237], [0.883, 2.872, 21.669], [0.891, 5.397, 21.853], [4.389, 1.62, 23.25], [8.132, 1.282, 17.838], [2.619, 10.611, 18.323], [2.641, 5.723, 23.669], [0.927, 2.677, 19.554], [6.053, 6.772, 19.804], [6.06, 8.756, 16.544], [6.139, 4.283, 22.143], [6.141, 0.471, 23.676], [0.888, 1.616, 23.249], [7.887, 10.65, 21.855], [4.183, 1.317, 17.867], [6.189, 4.039, 20.029], [2.657, 9.352, 20.03], [0.917, 9.328, 18.068], [6.204, 5.302, 18.383], [4.393, 2.659, 19.463], [7.89, 6.872, 23.24], [4.386, 8.12, 21.662], [0.889, 10.652, 21.848], [9.559, 5.082, 18.18], [2.638, 2.913, 23.624], [7.884, 2.873, 21.664], [0.98, 1.309, 17.616], [9.649, 10.482, 18.306], [6.142, 8.163, 23.617], [7.888, 1.621, 23.248], [4.39, 10.648, 21.86], [2.639, 4.281, 22.148], [9.701, 4.021, 19.948], [4.039, 9.154, 17.976], [2.535, 3.995, 19.927], [7.822, 3.938, 18.015], [6.139, 9.535, 22.145], [9.638, 9.537, 22.134], [4.179, 7.959, 16.29], [0.876, 2.611, 15.938], [2.553, 1.471, 19.796], [4.39, 6.868, 23.244], [2.633, 8.166, 23.614], [9.632, 2.917, 23.626], [7.885, 8.123, 21.655], [1.044, 8.008, 19.571], [0.474, 6.426, 18.532], [9.64, 5.728, 23.667], [4.388, 5.396, 21.854], [0.734, 3.798, 17.727], [9.64, 8.168, 23.604], [4.408, 7.918, 19.566], [4.386, 2.869, 21.664], [2.638, 9.534, 22.14], [6.137, 1.573, 19.59], [4.537, 4.093, 18.056], [8.216, 6.401, 18.727], [6.069, 9.321, 19.898], [7.723, 8.093, 19.583], [9.64, 0.473, 23.665], [6.14, 5.721, 23.668], [9.658, 9.069, 19.993], [4.614, 6.645, 17.761], [7.88, 2.546, 19.48], [2.635, 0.471, 23.668], [2.851, 6.871, 13.529], [7.889, 5.4, 21.852], [0.892, 8.122, 21.651], [6.136, 2.914, 23.618], [9.637, 4.285, 22.148], [2.729, 6.837, 19.648], [8.108, 9.247, 18.029], [2.584, 10.634, 14.637], [5.307, 5.713, 12.891], [2.612, 5.39, 18.009], [7.169, 8.823, 14.821], [9.414, 4.735, 12.124], [2.317, 8.656, 11.997], [3.634, 10.447, 13.457], [1.092, 6.308, 14.657], [1.416, 4.247, 15.129], [7.947, 5.513, 15.444], [9.36, 5.585, 16.071], [6.839, 5.884, 16.402], [5.234, 1.776, 12.51], [7.899, 6.53, 14.251], [10.159, 1.507, 14.813], [7.256, 4.912, 12.797], [2.442, 1.581, 15.034], [5.062, 7.853, 14.406], [6.158, 10.623, 17.829], [9.765, 1.391, 19.758], [7.714, 4.149, 14.795], [2.947, 9.748, 15.798]]}, "notes_on_the_results": {"known_limit": "Where our DFT code holds a lanthanide's 4f shell in the core, it uses pslibrary's PAW files with an added f projector. That projector was set by agreement with VASP, so a repeat in VASP isn't wholly independent. "}, "run_times": ["melt and quench of 2 cells with the learned potential PET-MAD, 64 runs (166 atoms): 2,420 to 5,360 s each on 4 vCPUs (AMD EPYC, Intel Xeon).", "r²SCAN relaxation in our DFT code, 128 runs (166 atoms): 146 to 1,028 s each on 16 vCPUs (AMD EPYC, Intel Xeon).", "HSE06 single point in our DFT code, 4 runs (166 atoms): 544 to 955 s each on 16 vCPUs (AMD EPYC, Intel Xeon)."]}